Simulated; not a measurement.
{"formula": "HfTaN", "space_group": "P4/nmm", "property": "electric field gradients and quadrupole couplings", "method": {"name": "r²SCAN", "program": "dft", "known_error": "In our tests on 74 crystals, 83 quadrupole couplings of various elements lay typically 10% from the measured ones, and within 25% four times in five, though small ones can be far off."}, "notes": ["The gradients are for atoms at rest. Vzz is the tensor's principal value of largest size. A coupling is the size of eQVzz/h, for the isotope's tabulated quadrupole moment Q (Stone, IAEA, INDC(NDS)-0833, 2021).", "Spin–orbit coupling is left out, which can move the gradients at and beside Hf and Ta. In our tests it moved some heavy elements' by next to nothing, and Bi's in Bi₂Se₃ by over half."], "caution": "Some of these results are doubtful; see the notes after them.", "structure": {"origin_choice": 2, "cell": {"a": 3.303, "c": 7.74}, "sites": [["Hf", "2c", 0.25, 0.25, 0.1488], ["Ta", "2c", 0.25, 0.25, 0.5876], ["N", "2c", 0.25, 0.25, 0.8664]], "relaxed_in": "r²SCAN", "starting_structure": "a calculated one, made by putting other elements into a structure from the Materials Project or the Crystallography Open Database and relaxing it with the learned potential PET-OMat"}, "values": {"sites": {"Hf": {"Vzz_1e21_V_per_m2": -23.8, "asymmetry": 0.0, "isotope": "177Hf", "quadrupole_coupling_size_MHz": 1938, "highest_NQR_line_MHz": 415}, "Ta": {"Vzz_1e21_V_per_m2": null}, "N": {"Vzz_1e21_V_per_m2": -2.03, "asymmetry": 0.0, "Vzz_axis": "along c (along its bonds to Hf and Ta)", "isotope": "14N", "quadrupole_coupling_size_MHz": 1.0, "highest_NQR_line_MHz": 0.752}}}, "ground_state": {"method": "r²SCAN", "program": "dft", "energy_above_hull_meV_per_atom": 48, "magnetic_order": "none"}, "notes_on_the_results": {"notes": ["In 10²¹ V/m², Vzz comes out as −0.1 (asymmetry 0.00) at Ta. That isn't given as a value, since it changes much with the k-points.", "By Löwdin's projections, N's p orbital along the axis of Vzz holds 1.45 electrons, and the two across it 1.40 each on average. These counts move charge from anions to cations, so they compare only between sites with like neighbours, and to about 0.03 electron. In our tests an imbalance of under 0.2 electron followed the gradient poorly.", "At Hf, a coarser mesh of k-points may change the gradient by up to a quarter, or by 0.04 × 10²¹ V/m² where it is small."]}, "run_times": {"this_property": ["r²SCAN single point with electric field gradients (6 atoms, 4,536 k-points): 8 s on 16 vCPUs (AMD EPYC).", "r²SCAN single point with electric field gradients (6 atoms, 2,250 k-points): 25 s on 4 vCPUs (AMD EPYC).", "r²SCAN single point (6 atoms, 1,024 k-points): 16 s on 4 vCPUs (AMD EPYC).", "Together these used 4.9 vCPU-minutes."]}}